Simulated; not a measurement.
{"formula": "Rb", "space_group": "Im-3m", "property": "relaxed structure and ground state", "method": {"name": "BLYP", "program": "dft", "in_general": "The crystal is relaxed with density functional theory in a plane-wave PAW code, using BLYP, a GGA functional, with spin. DFT starts from a learned potential's guess (PET-MAD or PET-OMat) where that lies near the starting structure, and from the starting structure too where the guess goes far. A few collinear magnetic orders are tried wherever a moment survives, and the relaxation keeps the starting symmetry unless such an order lowers it. All this is at 0 K, for perfectly ordered crystals, without zero-point energy, spin–orbit coupling, a Hubbard U or long-range dispersion forces."}, "values": {"volume_Å3_per_atom": 95.04, "density_g_per_cm3": 1.49, "formation_energy_eV_per_atom": 0.0, "band_gap_eV": 0.0, "magnetic_order": "none"}, "structure": {"cell": {"a": 5.75}, "sites": [["Rb", "2a", 0, 0, 0]], "relaxed_in": "BLYP", "starting_structure": "a measured one from the Crystallography Open Database", "before_relaxation": {"space_group": "Im-3m", "cell": {"a": 5.609}, "sites": [["Rb", "2a", 0, 0, 0]]}}, "measured": ["Measured at 77 K: a = 5.609 Å (Kelly and Pearson, Canadian Journal of Physics, 1955; COD 9012877). The relaxed volume is 7.7% larger."], "notes_on_the_results": {"notes": ["Relaxed Rb: space group Im-3m, 1 atom in the primitive cell, 95.04 Å³ per atom, 1.49 g/cm³", "Neighbours: Rb has 8 Rb at 4.98 Å [cube].", "Formation energy: 0.000 eV per atom, from bcc Rb (space group Im-3m).", "Magnetism: no moments survive from a start with parallel spins.", "Band gap (BLYP): none, so it is a metal. The density of states at the Fermi level, averaged over about 0.1 eV, is 0.95 per eV per atom."]}, "run_times": {"this_calculation": ["BLYP single point (1 atom, 5×5×5 k-mesh, spin-polarised): 1 s on 4 vCPUs (AMD EPYC).", "BLYP relaxation, 2 runs (1 atom): 4 s (2,048 k-points, 4 steps) and 5 s (10×10×10 k-mesh, 5 steps) on 4 vCPUs (AMD EPYC).", "BLYP single point with band energies (1 atom, 8×8×8 k-mesh, bands at 96 k-points): 2 s on 4 vCPUs (AMD EPYC).", "Together these used 48 vCPU-seconds."]}}